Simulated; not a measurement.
{"material": "SrGe on β-Ga₂O₃(001)", "family": "contacts to zinc oxide and gallium oxide", "design": {"semiconductor": "beta-Ga2O3", "face": "(001)", "contact": "SrGe"}, "name": "SrGe on β-Ga₂O₃(001)", "semiconductor": "beta-Ga2O3", "semiconductor_face": "(001)", "contact": "SrGe", "contact_structure": "relaxed from COD 2311053", "contact_space_group": "Cmcm", "spin": "none, so any magnetic order is left out", "terminating_element": null, "segregated_element": null, "method": "Periodic cells of alternating semiconductor and contact, each with two interfaces and its own orientation of the contact, which takes the strain. The learned potential PET-MAD chose each cell's endings and arrangement. The DFT code then relaxed all but the semiconductor's middle in r²SCAN (PAW, 480 eV). A barrier joins r²SCAN's Fermi level to the bulk's HSE06 band edges through the electrostatic potential in that middle. It and the interface energy are means of the cell's two interfaces. The interface energy is against the bulk semiconductor and the strained contact, whose strain energy is the learned potential's, at the chemical potentials given, which are in the middle of any range that is left free, and against the pure element for any added atoms. That with no reservoir has each cell at the potentials that favour it least, of those that the two crystals allow. A relaxation has settled once its forces are under 0.12 eV/Å and the next step promises under 0.03 eV, or once they are under 0.35 eV/Å and two steps have gained under 0.03 eV.", "check_against_measurements": {"summary": "This method failed its comparison with measurements on such contacts. Against published electron barriers of 28 contacts on ZnO and β-Ga₂O₃, it was 0.57 eV off (root mean square), and 0.28 eV too low on average. The difference between two contacts was 0.75 eV off, which is worse than the 0.25 eV of predicting none, as it makes barriers vary with the metal far more than measured ones do. Compounds and interface energies are unchecked. That comparison came before the search was made to favour stoichiometric faces, and a rerun of most of its cases was still worse than predicting none. The calculated gaps of ZnO and β-Ga₂O₃ are only 2.50 and 4.19 eV, against a measured 3.35 (as quoted in Allen's thesis, University of Canterbury, 2008) and 4.88 (as quoted by Mock et al., Physical Review B 96, 245205, 2017), so hole barriers are probably too low. So these values are this method's, and aren't known to be a real contact's.", "properties": {}}, "notes": ["every interface is clean and at 0 K; the search lets the outer 3 to 4 Å of each crystal mix, which for a reactive metal can take up most or all of the contact, as that may be only 11 Å thick", "the search is short and can miss the lowest arrangement, and the barriers have no image lowering or band bending", "the k-mesh is shifted to leave out the zone's centre, so states at a band's very edge aren't sampled; a negative barrier means that the Fermi level lies in the band, and its size is rough", "in choosing the cells, any more or less O than a stoichiometric face has was priced at whichever end of the semiconductor's range of chemical potentials favours it least"], "caution": "Some of these results are doubtful; see the notes after them.", "electron_barrier_eV": 0.1, "hole_barrier_eV": 4.09, "hse06_band_gap_eV": 4.19, "interface_energy_J_per_m2": -1.67, "interface_energy_with_no_reservoir_J_per_m2": 0.09, "values_are": "means over the cells", "cells_without_a_result": 0, "barrier_standard_error_eV": 0.44, "barrier_standard_error_is": "from the difference between a cell's two interfaces", "chemical_potentials_against_the_elements_eV": {"Ga": -2.61, "O": -1.74, "Sr": -0.73, "Ge": -0.73}, "cells": [{"contact_face": "(110)", "contact_strains_percent": [-1.8, -2.4], "area_angstrom2": 74.5, "formula": "Ga64Ge18O103Sr24", "electron_barrier_eV": 0.35, "hole_barrier_eV": 3.84, "interface_energy_J_per_m2": -2.01, "rough_electron_barriers_at_the_semiconductors_upper_and_lower_faces_from_the_field_in_its_middle_eV": [-0.92, 1.61], "k_mesh": [4, 2, 1], "largest_force_eV_per_angstrom": 0.042, "relaxation_settled": true, "thickest_mixed_layer_angstrom": 0.1, "contact_atoms": 42, "contact_atoms_over_3.6_angstrom_from_the_semiconductors": 30, "structure_from_the_learned_potential": {"lattice_angstrom": [[-6.077, 0.0, 0.0], [0.0, -12.256, 0.0], [-0.796, -1.569, 39.651]], "species": ["Ge", "Ge", "Ge", "Ge", "Ge", "Ge", "Sr", "Sr", "Sr", "Sr", "Sr", "Sr", "O", "O", "O", "O", "O", "O", "O", "O", "Ga", "Ga", "Ga", "Ga", "O", "O", "O", "O", "Ga", "Ga", "Ga", "Ga", "O", "O", "O", "O", "O", "O", "O", "O", "Ga", "Ga", "Ga", "Ga", "O", "O", "O", "O", "Ga", "Ga", "Ga", "Ga", "O", "O", "O", "O", "O", "O", "O", "O", "Ga", "Ga", "Ga", "Ga", "O", "O", "O", "O", "Ga", "Ga", "Ga", "Ga", "O", "O", "O", "O", "O", "O", "O", "O", "Ga", "Ga", "Ga", "Ga", "O", "O", "O", "O", "Ga", "Ga", "Ga", "Ga", "O", "O", "O", "O", "O", "O", "O", "O", "Ga", "Ga", "Ga", "Ga", "O", "O", "O", "O", "Ga", "Ga", "Ga", "Ga", "O", "O", "O", "O", "O", "O", "O", "O", "Ga", "Ga", "Ga", "Ga", "O", "O", "O", "O", "Ga", "Ga", "Ga", "Ga", "O", "O", "O", "O", "O", "O", "O", "O", "Ga", "Ga", "Ga", "Ga", "O", "O", "O", "O", "Ga", "Ga", "Ga", "Ga", "O", "O", "O", "O", "O", "O", "O", "O", "Ga", "Ga", "Ga", "Ga", "Ga", "O", "O", "O", "Ga", "Ga", "O", "Ga", "O", "O", "O", "O", "Sr", "O", "O", "O", "Sr", "Sr", "Sr", "Sr", "Sr", "Ge", "Ge", "Ge", "Ge", "Ge", "Ge", "Sr", "Sr", "Sr", "Sr", "Sr", "Sr", "Ge", "Ge", "Ge", "Ge", "Ge", "Ge", "Sr", "Sr", "Sr", "Sr", "Sr", "Sr"], "cartesian_positions_angstrom": [[-2.867, -0.732, -15.79], [-2.988, -8.85, -15.712], [-2.864, -4.746, -15.699], [-1.308, -2.733, -15.388], [-1.45, -6.757, -15.313], [-1.518, -10.959, -15.284], [-4.165, -2.694, -13.595], [-0.371, -8.858, -13.416], [-3.591, -6.976, -12.618], [-0.926, -0.849, -12.567], [-1.156, -4.551, -12.299], [-3.369, -10.684, -12.262], [-2.616, -2.464, -11.945], [-5.762, -2.68, -11.918], [-1.967, -8.602, -11.881], [-4.794, -8.785, -11.876], [-5.901, -5.922, -10.791], [-4.736, -12.056, -10.789], [-2.835, -5.832, -10.775], [-1.727, -11.961, -10.75], [-2.856, -2.761, -10.151], [-1.706, -8.899, -10.096], [-5.847, -2.796, -10.072], [-4.766, -8.921, -10.038], [-1.329, -3.779, -9.864], [-3.226, -9.924, -9.816], [-0.201, -9.882, -9.759], [-4.343, -3.751, -9.751], [-4.418, -5.658, -9.602], [-0.134, -11.789, -9.584], [-1.366, -5.712, -9.503], [-3.193, -11.854, -9.484], [-0.019, -1.413, -8.871], [-4.534, -7.53, -8.858], [-3.041, -1.44, -8.856], [-1.514, -7.557, -8.842], [-3.005, -5.52, -8.106], [-1.548, -11.652, -8.095], [-6.051, -5.517, -8.091], [-4.59, -11.652, -8.084], [-1.547, -1.26, -7.408], [-3.012, -7.375, -7.402], [-4.594, -1.264, -7.391], [-6.044, -7.379, -7.389], [-1.546, -3.177, -7.131], [-3.01, -9.299, -7.12], [-6.041, -9.294, -7.095], [-4.593, -3.17, -7.09], [-3.069, -4.174, -6.813], [-1.488, -10.301, -6.808], [-0.033, -4.175, -6.794], [-4.526, -10.301, -6.792], [-4.53, -7.032, -6.257], [-3.064, -0.916, -6.262], [-1.495, -7.036, -6.258], [-0.03, -0.913, -6.26], [-4.552, -10.775, -5.027], [-3.042, -4.637, -5.037], [-1.515, -10.766, -5.034], [-0.007, -4.646, -5.027], [-4.557, -7.505, -4.484], [-3.038, -1.377, -4.484], [-1.519, -7.505, -4.484], [0.0, -1.377, -4.484], [-4.557, -2.371, -4.196], [-3.038, -8.498, -4.196], [-1.519, -2.371, -4.196], [0.0, -8.498, -4.196], [-4.557, -4.28, -3.866], [-3.038, -10.408, -3.866], [-1.519, -4.28, -3.866], [0.0, -10.408, -3.866], [-4.557, -6.171, -3.178], [-3.038, -0.043, -3.178], [-1.519, -6.171, -3.178], [0.0, -0.043, -3.178], [-4.557, -10.242, -2.462], [-3.038, -4.115, -2.462], [-1.519, -10.242, -2.462], [0.0, -4.115, -2.462], [-4.557, -12.133, -1.775], [-3.038, -6.005, -1.775], [-1.519, -12.133, -1.775], [0.0, -6.005, -1.775], [-4.557, -1.787, -1.445], [-3.038, -7.915, -1.445], [-1.519, -1.787, -1.445], [0.0, -7.915, -1.445], [-4.557, -8.908, -1.156], [-3.038, -2.78, -1.156], [-1.519, -8.908, -1.156], [0.0, -2.78, -1.156], [-4.557, -5.652, -0.616], [-3.038, -11.78, -0.616], [-1.519, -5.652, -0.616], [0.0, -11.78, -0.616], [-4.557, -9.376, 0.616], [-3.038, -3.248, 0.616], [-1.519, -9.376, 0.616], [0.0, -3.248, 0.616], [-4.557, -6.119, 1.156], [-3.038, -12.247, 1.156], [-1.519, -6.119, 1.156], [0.0, -12.247, 1.156], [-4.557, -0.985, 1.445], [-3.038, -7.113, 1.445], [-1.519, -0.985, 1.445], [0.0, -7.113, 1.445], [-4.557, -2.894, 1.775], [-3.038, -9.022, 1.775], [-1.519, -2.894, 1.775], [0.0, -9.022, 1.775], [-4.557, -4.785, 2.462], [-3.038, -10.913, 2.462], [-1.519, -4.785, 2.462], [0.0, -10.913, 2.462], [-4.557, -8.857, 3.178], [-3.038, -2.729, 3.178], [-1.519, -8.857, 3.178], [0.0, -2.729, 3.178], [-4.557, -10.747, 3.866], [-3.038, -4.619, 3.866], [-1.519, -10.747, 3.866], [0.0, -4.619, 3.866], [-4.557, -0.401, 4.196], [-3.038, -6.529, 4.196], [-1.519, -0.401, 4.196], [0.0, -6.529, 4.196], [-4.557, -7.522, 4.484], [-3.038, -1.394, 4.484], [-1.519, -7.522, 4.484], [0.0, -1.394, 4.484], [-4.559, -4.244, 5.067], [-3.025, -10.442, 5.12], [-1.525, -4.247, 5.069], [0.001, -10.273, 4.933], [-4.593, -8.035, 6.305], [-3.031, -1.756, 6.294], [-1.52, -8.018, 6.308], [0.004, -1.828, 6.272], [-5.994, -10.666, 6.618], [-1.544, -4.719, 6.831], [-4.574, -4.701, 6.832], [-3.002, -10.826, 6.905], [-3.064, -5.726, 7.144], [-0.017, -5.703, 7.182], [-4.597, -11.785, 7.206], [-1.386, -11.768, 7.27], [-1.51, -1.556, 7.407], [-4.56, -1.516, 7.42], [-3.062, -7.642, 7.444], [-0.026, -7.603, 7.478], [-4.585, -3.342, 8.156], [-1.523, -3.358, 8.159], [-6.071, -9.687, 8.181], [-3.047, -9.534, 8.264], [-0.024, -1.234, 8.831], [-4.597, -7.468, 8.883], [-1.572, -7.453, 8.894], [-3.055, -1.285, 8.868], [-0.162, -11.613, 8.943], [-0.02, -3.135, 9.533], [-4.599, -9.3, 9.722], [-3.054, -3.119, 9.68], [-1.719, -9.248, 9.801], [-3.046, -5.026, 9.815], [-0.011, -5.041, 9.89], [-4.733, -11.282, 10.002], [-4.536, -6.063, 10.116], [-1.558, -6.059, 10.142], [-1.54, -11.293, 10.145], [-3.136, 0.017, 10.184], [-0.11, -9.046, 10.671], [-4.622, -2.806, 10.862], [-1.491, -2.782, 10.876], [-3.182, -9.122, 10.986], [-5.914, -0.647, 11.708], [-4.569, -6.314, 11.908], [-1.463, -6.334, 11.928], [-3.347, -0.296, 11.976], [-6.038, -4.442, 12.395], [-6.009, -8.028, 12.668], [-3.031, -2.357, 12.963], [-3.088, -10.488, 13.113], [-3.032, -6.369, 13.646], [0.012, -10.479, 14.795], [0.012, -2.218, 14.776], [-6.026, -6.294, 15.288], [-4.528, -4.209, 15.459], [-4.623, -0.222, 15.457], [-4.538, -8.456, 15.542], [-1.566, -8.424, 16.828], [-1.635, -0.223, 16.697], [-1.586, -4.242, 16.82], [-4.838, -10.466, 18.026], [-4.84, -2.23, 18.015], [-4.788, -6.342, 18.14], [-1.832, -10.448, 19.349], [-1.829, -2.241, 19.354], [-1.806, -6.337, 19.422], [-0.346, -8.401, 19.988], [-0.368, -0.219, 19.982], [-0.334, -4.279, 19.984], [-3.417, -8.404, 21.325], [-3.436, -0.211, 21.308], [-3.4, -4.292, 21.311], [-0.595, -10.432, 22.546], [-0.531, -2.217, 22.605], [-0.508, -6.375, 22.628]]}, "structure_relaxed_in_r2scan": {"lattice_angstrom": [[-6.077, 0.0, 0.0], [0.0, -12.256, 0.0], [-0.835, -1.579, 39.659]], "species": ["Ge", "Ge", "Ge", "Ge", "Ge", "Ge", "Sr", "Sr", "Sr", "Sr", "Sr", "Sr", "O", "O", "O", "O", "O", "O", "O", "O", "Ga", "Ga", "Ga", "Ga", "O", "O", "O", "O", "Ga", "Ga", "Ga", "Ga", "O", "O", "O", "O", "O", "O", "O", "O", "Ga", "Ga", "Ga", "Ga", "O", "O", "O", "O", "Ga", "Ga", "Ga", "Ga", "O", "O", "O", "O", "O", "O", "O", "O", "Ga", "Ga", "Ga", "Ga", "O", "O", "O", "O", "Ga", "Ga", "Ga", "Ga", "O", "O", "O", "O", "O", "O", "O", "O", "Ga", "Ga", "Ga", "Ga", "O", "O", "O", "O", "Ga", "Ga", "Ga", "Ga", "O", "O", "O", "O", "O", "O", "O", "O", "Ga", "Ga", "Ga", "Ga", "O", "O", "O", "O", "Ga", "Ga", "Ga", "Ga", "O", "O", "O", "O", "O", "O", "O", "O", "Ga", "Ga", "Ga", "Ga", "O", "O", "O", "O", "Ga", "Ga", "Ga", "Ga", "O", "O", "O", "O", "O", "O", "O", "O", "Ga", "Ga", "Ga", "Ga", "O", "O", "O", "O", "Ga", "Ga", "Ga", "Ga", "O", "O", "O", "O", "O", "O", "O", "O", "Ga", "Ga", "Ga", "Ga", "Ga", "O", "O", "O", "Ga", "Ga", "O", "Ga", "O", "O", "O", "O", "Sr", "O", "O", "O", "Sr", "Sr", "Sr", "Sr", "Sr", "Ge", "Ge", "Ge", "Ge", "Ge", "Ge", "Sr", "Sr", "Sr", "Sr", "Sr", "Sr", "Ge", "Ge", "Ge", "Ge", "Ge", "Ge", "Sr", "Sr", "Sr", "Sr", "Sr", "Sr"], "cartesian_positions_angstrom": [[-2.874, -0.727, -15.738], [-2.972, -8.842, -15.664], [-2.874, -4.735, -15.666], [-1.302, -2.732, -15.355], [-1.436, -6.747, -15.29], [-1.507, -10.95, -15.238], [-4.204, -2.686, -13.608], [-0.334, -8.836, -13.419], [-3.541, -6.979, -12.671], [-0.985, -0.866, -12.617], [-1.175, -4.532, -12.328], [-3.354, -10.667, -12.296], [-2.648, -2.481, -11.932], [-5.789, -2.66, -11.898], [-1.941, -8.61, -11.87], [-4.764, -8.765, -11.86], [-5.937, -5.916, -10.756], [-4.702, -12.044, -10.757], [-2.859, -5.847, -10.757], [-1.706, -11.976, -10.735], [-2.886, -2.764, -10.148], [-1.681, -8.9, -10.097], [-5.877, -2.792, -10.071], [-4.738, -8.918, -10.039], [-1.356, -3.773, -9.843], [-3.201, -9.918, -9.797], [-0.176, -9.874, -9.733], [-4.372, -3.746, -9.722], [-4.431, -5.655, -9.616], [-0.124, -11.786, -9.6], [-1.379, -5.707, -9.51], [-3.184, -11.848, -9.494], [-0.016, -1.412, -8.847], [-4.538, -7.53, -8.834], [-3.045, -1.44, -8.832], [-1.514, -7.558, -8.819], [-3.01, -5.514, -8.092], [-1.543, -11.646, -8.083], [-6.064, -5.511, -8.072], [-4.578, -11.646, -8.066], [-1.541, -1.248, -7.418], [-3.017, -7.365, -7.412], [-4.587, -1.252, -7.403], [-6.049, -7.368, -7.401], [-1.544, -3.162, -7.086], [-3.013, -9.285, -7.076], [-6.045, -9.281, -7.052], [-4.59, -3.157, -7.047], [-3.067, -4.166, -6.818], [-1.49, -10.293, -6.812], [-0.03, -4.167, -6.797], [-4.528, -10.293, -6.796], [-4.535, -7.026, -6.244], [-3.057, -0.911, -6.248], [-1.5, -7.031, -6.243], [-0.024, -0.908, -6.246], [-4.553, -10.76, -5.011], [-3.042, -4.623, -5.021], [-1.515, -10.752, -5.019], [-0.005, -4.631, -5.011], [-4.557, -7.505, -4.484], [-3.038, -1.377, -4.484], [-1.519, -7.505, -4.484], [0.0, -1.377, -4.484], [-4.557, -2.371, -4.196], [-3.038, -8.498, -4.196], [-1.519, -2.371, -4.196], [0.0, -8.498, -4.196], [-4.557, -4.28, -3.866], [-3.038, -10.408, -3.866], [-1.519, -4.28, -3.866], [0.0, -10.408, -3.866], [-4.557, -6.171, -3.178], [-3.038, -0.043, -3.178], [-1.519, -6.171, -3.178], [0.0, -0.043, -3.178], [-4.557, -10.242, -2.462], [-3.038, -4.115, -2.462], [-1.519, -10.242, -2.462], [0.0, -4.115, -2.462], [-4.557, -12.133, -1.775], [-3.038, -6.005, -1.775], [-1.519, -12.133, -1.775], [0.0, -6.005, -1.775], [-4.557, -1.787, -1.445], [-3.038, -7.915, -1.445], [-1.519, -1.787, -1.445], [0.0, -7.915, -1.445], [-4.557, -8.908, -1.156], [-3.038, -2.78, -1.156], [-1.519, -8.908, -1.156], [0.0, -2.78, -1.156], [-4.557, -5.652, -0.616], [-3.038, -11.78, -0.616], [-1.519, -5.652, -0.616], [0.0, -11.78, -0.616], [-4.557, -9.376, 0.616], [-3.038, -3.248, 0.616], [-1.519, -9.376, 0.616], [0.0, -3.248, 0.616], [-4.557, -6.119, 1.156], [-3.038, -12.247, 1.156], [-1.519, -6.119, 1.156], [0.0, -12.247, 1.156], [-4.557, -0.985, 1.445], [-3.038, -7.113, 1.445], [-1.519, -0.985, 1.445], [0.0, -7.113, 1.445], [-4.557, -2.894, 1.775], [-3.038, -9.022, 1.775], [-1.519, -2.894, 1.775], [0.0, -9.022, 1.775], [-4.557, -4.785, 2.462], [-3.038, -10.913, 2.462], [-1.519, -4.785, 2.462], [0.0, -10.913, 2.462], [-4.557, -8.857, 3.178], [-3.038, -2.729, 3.178], [-1.519, -8.857, 3.178], [0.0, -2.729, 3.178], [-4.557, -10.747, 3.866], [-3.038, -4.619, 3.866], [-1.519, -10.747, 3.866], [0.0, -4.619, 3.866], [-4.557, -0.401, 4.196], [-3.038, -6.529, 4.196], [-1.519, -0.401, 4.196], [0.0, -6.529, 4.196], [-4.557, -7.522, 4.484], [-3.038, -1.394, 4.484], [-1.519, -7.522, 4.484], [0.0, -1.394, 4.484], [-4.561, -4.26, 5.051], [-3.021, -10.447, 5.094], [-1.524, -4.264, 5.053], [0.003, -10.307, 4.932], [-4.588, -8.03, 6.285], [-3.024, -1.781, 6.278], [-1.522, -8.015, 6.29], [0.01, -1.827, 6.255], [-5.969, -10.703, 6.628], [-1.542, -4.723, 6.838], [-4.579, -4.701, 6.84], [-2.982, -10.818, 6.898], [-3.066, -5.726, 7.104], [-0.018, -5.718, 7.137], [-4.556, -11.804, 7.161], [-1.377, -11.771, 7.26], [-1.508, -1.575, 7.411], [-4.552, -1.525, 7.428], [-3.063, -7.639, 7.449], [-0.029, -7.619, 7.481], [-4.594, -3.342, 8.139], [-1.513, -3.363, 8.14], [-6.048, -9.675, 8.147], [-3.041, -9.522, 8.24], [-0.03, -1.24, 8.789], [-4.596, -7.457, 8.856], [-1.58, -7.442, 8.867], [-3.058, -1.292, 8.856], [-0.198, -11.636, 8.981], [-0.023, -3.126, 9.563], [-4.626, -9.304, 9.707], [-3.056, -3.114, 9.721], [-1.751, -9.24, 9.811], [-3.046, -5.021, 9.799], [-0.008, -5.035, 9.875], [-4.75, -11.285, 9.976], [-4.537, -6.057, 10.113], [-1.554, -6.049, 10.137], [-1.582, -11.272, 10.125], [-3.159, 0.008, 10.188], [-0.133, -9.023, 10.638], [-4.629, -2.791, 10.842], [-1.493, -2.781, 10.855], [-3.218, -9.117, 10.958], [-5.891, -0.603, 11.863], [-4.561, -6.327, 11.887], [-1.458, -6.352, 11.903], [-3.349, -0.295, 11.968], [-6.027, -4.458, 12.434], [-5.998, -8.047, 12.677], [-3.025, -2.307, 13.102], [-3.088, -10.492, 13.17], [-3.014, -6.371, 13.641], [0.006, -10.492, 14.761], [0.001, -2.241, 14.786], [-6.026, -6.304, 15.271], [-4.517, -4.224, 15.442], [-4.594, -0.239, 15.447], [-4.535, -8.456, 15.522], [-1.567, -8.421, 16.843], [-1.618, -0.228, 16.718], [-1.587, -4.259, 16.843], [-4.837, -10.471, 18.018], [-4.836, -2.234, 18.017], [-4.811, -6.344, 18.148], [-1.845, -10.452, 19.377], [-1.842, -2.242, 19.386], [-1.842, -6.343, 19.446], [-0.376, -8.407, 20.008], [-0.381, -0.22, 20.012], [-0.369, -4.282, 20.006], [-3.454, -8.395, 21.387], [-3.464, -0.216, 21.379], [-3.444, -4.299, 21.369], [-0.623, -10.433, 22.586], [-0.568, -2.223, 22.646], [-0.551, -6.377, 22.655]]}}, {"contact_face": "(111)", "contact_strains_percent": [2.2, -3.6], "area_angstrom2": 37.2, "formula": "Ga31Ge7O50Sr12", "electron_barrier_eV": -0.14, "hole_barrier_eV": 4.32, "interface_energy_J_per_m2": -1.7, "rough_electron_barriers_at_the_semiconductors_upper_and_lower_faces_from_the_field_in_its_middle_eV": [0.02, -0.29], "k_mesh": [4, 4, 1], "largest_force_eV_per_angstrom": 0.055, "relaxation_settled": true, "thickest_mixed_layer_angstrom": 0.7, "contact_atoms": 19, "contact_atoms_over_3.6_angstrom_from_the_semiconductors": 12, "structure_from_the_learned_potential": {"lattice_angstrom": [[6.077, 0.0, 0.0], [1.519, 6.128, 0.0], [3.575, 2.888, 38.196]], "species": ["Sr", "Ge", "Ge", "Sr", "Sr", "O", "O", "Sr", "O", "Ga", "O", "Ga", "Ga", "O", "O", "O", "O", "Ga", "Ga", "O", "O", "Ga", "Ga", "O", "O", "O", "O", "Ga", "Ga", "O", "O", "Ga", "Ga", "O", "O", "O", "O", "Ga", "Ga", "O", "O", "Ga", "Ga", "O", "O", "O", "O", "Ga", "Ga", "O", "O", "Ga", "Ga", "O", "O", "O", "O", "Ga", "Ga", "O", "O", "Ga", "Ga", "O", "O", "O", "O", "Ga", "Ga", "O", "O", "Ga", "Ga", "O", "O", "O", "O", "Ga", "Ga", "O", "O", "Ga", "Ga", "O", "O", "O", "O", "Sr", "Sr", "Sr", "Ge", "Sr", "Sr", "Ge", "Ge", "Sr", "Sr", "Ge", "Ge", "Sr"], "cartesian_positions_angstrom": [[3.584, 4.623, -15.852], [3.465, 1.303, -15.582], [4.828, 2.523, -13.796], [6.391, 5.473, -13.268], [1.699, 1.414, -12.374], [2.19, 5.508, -11.631], [5.393, 5.939, -10.971], [4.031, 3.758, -10.897], [5.8, 1.903, -10.385], [5.631, -0.012, -10.259], [2.459, 2.097, -10.133], [2.986, 0.464, -9.34], [0.917, 2.733, -9.298], [1.245, 4.594, -9.021], [4.415, 4.723, -8.753], [1.45, 0.636, -8.122], [4.479, 0.64, -8.176], [6.019, 4.939, -7.473], [3.022, 4.871, -7.429], [6.157, 2.87, -7.43], [2.991, 2.918, -7.229], [4.559, 1.983, -6.897], [1.558, 1.865, -6.735], [4.551, 5.174, -6.253], [1.484, 5.148, -6.318], [1.512, 1.448, -5.012], [4.578, 1.558, -5.118], [4.557, 4.751, -4.484], [1.519, 4.751, -4.484], [3.038, 3.757, -4.196], [6.076, 3.757, -4.196], [3.038, 1.848, -3.866], [6.076, 1.848, -3.866], [4.557, 6.085, -3.178], [1.519, 6.085, -3.178], [1.519, 2.013, -2.462], [4.557, 2.013, -2.462], [1.519, 0.123, -1.775], [4.557, 0.123, -1.775], [3.038, 4.341, -1.445], [6.076, 4.341, -1.445], [1.519, 3.348, -1.156], [4.557, 3.348, -1.156], [3.038, 0.476, -0.616], [6.076, 0.476, -0.616], [1.519, 2.88, 0.616], [4.557, 2.88, 0.616], [3.038, 0.008, 1.156], [6.076, 0.008, 1.156], [3.038, 5.143, 1.445], [6.076, 5.143, 1.445], [3.038, 3.233, 1.775], [6.076, 3.233, 1.775], [3.038, 1.343, 2.462], [6.076, 1.343, 2.462], [1.519, 3.399, 3.178], [4.557, 3.399, 3.178], [1.519, 1.509, 3.866], [4.557, 1.509, 3.866], [3.038, 5.727, 4.196], [6.076, 5.727, 4.196], [1.519, 4.734, 4.484], [4.557, 4.734, 4.484], [3.039, 1.875, 5.059], [6.077, 1.875, 5.049], [1.524, 4.28, 6.281], [4.552, 4.276, 6.28], [6.077, 1.395, 6.796], [3.042, 1.405, 6.812], [4.558, 0.41, 7.171], [1.522, 0.417, 7.18], [6.074, 4.622, 7.381], [3.041, 4.629, 7.396], [6.078, 2.751, 8.11], [3.044, 2.749, 8.156], [1.535, 4.783, 8.873], [4.562, 4.774, 8.886], [1.505, 2.931, 9.467], [4.571, 2.935, 9.539], [4.564, 0.998, 9.858], [1.548, 1.017, 9.867], [1.538, 6.119, 10.113], [4.576, 6.104, 10.135], [6.092, 3.074, 10.785], [3.069, 3.146, 10.902], [1.587, 6.065, 11.965], [4.54, 6.107, 11.996], [1.502, 1.889, 12.252], [4.608, 1.643, 12.337], [3.1, 4.651, 12.975], [4.228, 2.576, 15.283], [5.77, 5.407, 15.676], [1.273, 1.7, 16.375], [2.755, 4.591, 16.41], [4.203, 5.574, 18.432], [4.129, 2.329, 18.611], [1.205, 4.591, 19.364], [1.154, 1.31, 19.55], [2.572, 2.397, 21.482], [4.032, 5.224, 21.769]]}, "structure_relaxed_in_r2scan": {"lattice_angstrom": [[6.077, 0.0, 0.0], [1.519, 6.128, 0.0], [3.469, 2.861, 38.239]], "species": ["Sr", "Ge", "Ge", "Sr", "Sr", "O", "O", "Sr", "O", "Ga", "O", "Ga", "Ga", "O", "O", "O", "O", "Ga", "Ga", "O", "O", "Ga", "Ga", "O", "O", "O", "O", "Ga", "Ga", "O", "O", "Ga", "Ga", "O", "O", "O", "O", "Ga", "Ga", "O", "O", "Ga", "Ga", "O", "O", "O", "O", "Ga", "Ga", "O", "O", "Ga", "Ga", "O", "O", "O", "O", "Ga", "Ga", "O", "O", "Ga", "Ga", "O", "O", "O", "O", "Ga", "Ga", "O", "O", "Ga", "Ga", "O", "O", "O", "O", "Ga", "Ga", "O", "O", "Ga", "Ga", "O", "O", "O", "O", "Sr", "Sr", "Sr", "Ge", "Sr", "Sr", "Ge", "Ge", "Sr", "Sr", "Ge", "Ge", "Sr"], "cartesian_positions_angstrom": [[3.651, 4.599, -15.887], [3.492, 1.291, -15.569], [4.836, 2.519, -13.751], [6.442, 5.454, -13.328], [1.772, 1.376, -12.436], [2.206, 5.518, -11.596], [5.399, 5.934, -10.95], [4.034, 3.755, -10.939], [5.774, 1.921, -10.339], [5.636, 0.015, -10.276], [2.448, 2.096, -10.127], [2.982, 0.463, -9.351], [0.918, 2.76, -9.31], [1.245, 4.61, -8.992], [4.406, 4.719, -8.745], [1.46, 0.63, -8.095], [4.447, 0.646, -8.144], [6.002, 4.947, -7.478], [3.003, 4.877, -7.443], [6.152, 2.876, -7.402], [2.988, 2.933, -7.18], [4.557, 1.993, -6.895], [1.552, 1.868, -6.735], [4.536, 5.179, -6.238], [1.472, 5.159, -6.299], [1.513, 1.466, -4.993], [4.575, 1.566, -5.091], [4.557, 4.751, -4.484], [1.519, 4.751, -4.484], [3.038, 3.757, -4.196], [6.076, 3.757, -4.196], [3.038, 1.848, -3.866], [6.076, 1.848, -3.866], [4.557, 6.085, -3.178], [1.519, 6.085, -3.178], [1.519, 2.013, -2.462], [4.557, 2.013, -2.462], [1.519, 0.123, -1.775], [4.557, 0.123, -1.775], [3.038, 4.341, -1.445], [6.076, 4.341, -1.445], [1.519, 3.348, -1.156], [4.557, 3.348, -1.156], [3.038, 0.476, -0.616], [6.076, 0.476, -0.616], [1.519, 2.88, 0.616], [4.557, 2.88, 0.616], [3.038, 0.008, 1.156], [6.076, 0.008, 1.156], [3.038, 5.143, 1.445], [6.076, 5.143, 1.445], [3.038, 3.233, 1.775], [6.076, 3.233, 1.775], [3.038, 1.343, 2.462], [6.076, 1.343, 2.462], [1.519, 3.399, 3.178], [4.557, 3.399, 3.178], [1.519, 1.509, 3.866], [4.557, 1.509, 3.866], [3.038, 5.727, 4.196], [6.076, 5.727, 4.196], [1.519, 4.734, 4.484], [4.557, 4.734, 4.484], [3.039, 1.858, 5.035], [6.076, 1.858, 5.028], [1.525, 4.271, 6.257], [4.557, 4.269, 6.258], [6.078, 1.393, 6.803], [3.042, 1.399, 6.815], [4.559, 0.392, 7.102], [1.523, 0.393, 7.093], [6.076, 4.605, 7.397], [3.044, 4.61, 7.405], [6.079, 2.747, 8.084], [3.043, 2.745, 8.12], [1.528, 4.776, 8.834], [4.557, 4.766, 8.854], [1.512, 2.926, 9.494], [4.56, 2.925, 9.568], [4.556, 0.987, 9.817], [1.535, 1.009, 9.78], [1.534, 6.12, 10.096], [4.556, 6.109, 10.119], [6.082, 3.061, 10.75], [3.047, 3.125, 10.843], [1.6, 6.036, 11.909], [4.5, 6.096, 11.939], [1.484, 1.898, 12.285], [4.594, 1.576, 12.396], [3.092, 4.736, 13.163], [4.312, 2.594, 15.33], [5.845, 5.43, 15.794], [1.298, 1.722, 16.362], [2.834, 4.608, 16.46], [4.198, 5.595, 18.515], [4.145, 2.335, 18.664], [1.202, 4.569, 19.42], [1.152, 1.309, 19.577], [2.537, 2.366, 21.538], [3.98, 5.206, 21.826]]}}, {"contact_face": "(111)", "contact_strains_percent": [2.2, -3.6], "area_angstrom2": 37.2, "formula": "Ga33Ge6O52Sr9", "electron_barrier_eV": 0.08, "hole_barrier_eV": 4.11, "interface_energy_J_per_m2": -1.29, "rough_electron_barriers_at_the_semiconductors_upper_and_lower_faces_from_the_field_in_its_middle_eV": [-0.27, 0.43], "k_mesh": [4, 4, 1], "largest_force_eV_per_angstrom": 0.075, "relaxation_settled": true, "thickest_mixed_layer_angstrom": 0.7, "contact_atoms": 15, "contact_atoms_over_3.6_angstrom_from_the_semiconductors": 8, "structure_from_the_learned_potential": {"lattice_angstrom": [[6.077, 0.0, 0.0], [1.519, 6.128, 0.0], [-1.779, -3.029, 36.598]], "species": ["Ge", "Ge", "Sr", "Sr", "Sr", "O", "O", "O", "O", "Ga", "Ga", "O", "O", "Ga", "Ga", "O", "O", "O", "O", "Ga", "Ga", "O", "O", "Ga", "Ga", "O", "O", "O", "O", "Ga", "Ga", "O", "O", "Ga", "Ga", "O", "O", "O", "O", "Ga", "Ga", "O", "O", "Ga", "Ga", "O", "O", "O", "O", "Ga", "Ga", "O", "O", "Ga", "Ga", "O", "O", "O", "O", "Ga", "Ga", "O", "O", "Ga", "Ga", "O", "O", "O", "O", "Ga", "Ga", "O", "O", "Ga", "Ga", "O", "O", "O", "O", "Ga", "Ga", "O", "O", "Ga", "Ga", "O", "O", "O", "O", "Sr", "Sr", "Ga", "Sr", "Ge", "Ge", "Sr", "Ge", "Sr", "Sr", "Ge"], "cartesian_positions_angstrom": [[1.789, 4.98, -15.712], [1.595, 0.944, -15.072], [5.906, 3.289, -13.671], [2.491, 5.224, -12.529], [3.125, 1.55, -12.205], [4.32, 3.693, -12.018], [1.369, 3.323, -11.962], [4.56, 0.185, -10.78], [1.58, 0.28, -10.689], [4.539, 3.448, -10.183], [1.432, 3.269, -10.091], [3.041, 2.382, -9.865], [5.967, 2.377, -9.782], [6.041, 0.458, -9.585], [3.073, 0.441, -9.436], [1.517, 4.693, -8.894], [4.551, 4.703, -8.84], [1.511, 0.618, -8.097], [4.553, 0.605, -8.09], [3.028, 4.862, -7.416], [6.08, 4.855, -7.396], [3.034, 2.945, -7.133], [6.085, 2.952, -7.096], [4.56, 1.965, -6.8], [1.521, 1.944, -6.788], [4.552, 5.205, -6.267], [1.52, 5.21, -6.268], [1.52, 1.478, -5.025], [4.557, 1.484, -5.035], [4.557, 4.751, -4.484], [1.519, 4.751, -4.484], [3.038, 3.757, -4.196], [6.076, 3.757, -4.196], [3.038, 1.848, -3.866], [6.076, 1.848, -3.866], [4.557, 6.085, -3.178], [1.519, 6.085, -3.178], [1.519, 2.013, -2.462], [4.557, 2.013, -2.462], [1.519, 0.123, -1.775], [4.557, 0.123, -1.775], [3.038, 4.341, -1.445], [6.076, 4.341, -1.445], [1.519, 3.348, -1.156], [4.557, 3.348, -1.156], [3.038, 0.476, -0.616], [6.076, 0.476, -0.616], [1.519, 2.88, 0.616], [4.557, 2.88, 0.616], [3.038, 0.008, 1.156], [6.076, 0.008, 1.156], [3.038, 5.143, 1.445], [6.076, 5.143, 1.445], [3.038, 3.233, 1.775], [6.076, 3.233, 1.775], [3.038, 1.343, 2.462], [6.076, 1.343, 2.462], [1.519, 3.399, 3.178], [4.557, 3.399, 3.178], [1.519, 1.509, 3.866], [4.557, 1.509, 3.866], [3.038, 5.727, 4.196], [6.076, 5.727, 4.196], [1.519, 4.734, 4.484], [4.557, 4.734, 4.484], [3.036, 1.879, 5.039], [6.079, 1.872, 5.048], [1.524, 4.278, 6.274], [4.553, 4.272, 6.272], [3.038, 1.411, 6.794], [6.079, 1.401, 6.81], [4.553, 0.405, 7.116], [1.525, 0.418, 7.175], [6.074, 4.624, 7.39], [3.041, 4.622, 7.405], [6.083, 2.756, 8.119], [3.038, 2.739, 8.124], [4.551, 4.785, 8.87], [1.527, 4.79, 8.86], [1.504, 2.954, 9.515], [4.562, 2.893, 9.528], [4.612, 0.997, 9.774], [1.496, 1.015, 9.932], [4.592, 6.212, 10.028], [7.587, 6.081, 10.158], [3.012, 3.125, 10.777], [6.07, 3.163, 10.8], [4.65, 6.079, 11.904], [1.54, 5.9, 11.996], [1.484, 1.784, 12.353], [4.5, 3.848, 12.486], [4.652, 0.524, 12.934], [2.633, 5.239, 16.343], [1.212, 2.415, 16.612], [5.692, 4.356, 15.581], [4.268, 1.526, 15.849], [5.86, 1.235, 18.482], [5.837, 4.567, 18.812], [2.881, 2.215, 19.513], [2.743, 5.642, 19.989]]}, "structure_relaxed_in_r2scan": {"lattice_angstrom": [[6.077, 0.0, 0.0], [1.519, 6.128, 0.0], [-1.722, -2.876, 36.445]], "species": ["Ge", "Ge", "Sr", "Sr", "Sr", "O", "O", "O", "O", "Ga", "Ga", "O", "O", "Ga", "Ga", "O", "O", "O", "O", "Ga", "Ga", "O", "O", "Ga", "Ga", "O", "O", "O", "O", "Ga", "Ga", "O", "O", "Ga", "Ga", "O", "O", "O", "O", "Ga", "Ga", "O", "O", "Ga", "Ga", "O", "O", "O", "O", "Ga", "Ga", "O", "O", "Ga", "Ga", "O", "O", "O", "O", "Ga", "Ga", "O", "O", "Ga", "Ga", "O", "O", "O", "O", "Ga", "Ga", "O", "O", "Ga", "Ga", "O", "O", "O", "O", "Ga", "Ga", "O", "O", "Ga", "Ga", "O", "O", "O", "O", "Sr", "Sr", "Ga", "Sr", "Ge", "Ge", "Sr", "Ge", "Sr", "Sr", "Ge"], "cartesian_positions_angstrom": [[1.764, 5.069, -15.673], [1.648, 1.008, -15.06], [5.931, 3.308, -13.699], [2.542, 5.23, -12.565], [3.141, 1.572, -12.232], [4.349, 3.693, -12.003], [1.393, 3.354, -11.951], [4.542, 0.195, -10.75], [1.571, 0.288, -10.68], [4.549, 3.449, -10.179], [1.442, 3.286, -10.101], [3.046, 2.392, -9.856], [5.982, 2.388, -9.762], [6.041, 0.468, -9.593], [3.069, 0.451, -9.444], [1.516, 4.701, -8.876], [4.552, 4.708, -8.824], [1.516, 0.627, -8.084], [4.551, 0.616, -8.078], [3.029, 4.877, -7.424], [6.08, 4.869, -7.406], [3.034, 2.961, -7.104], [6.084, 2.967, -7.069], [4.56, 1.977, -6.803], [1.52, 1.958, -6.792], [4.552, 5.207, -6.257], [1.521, 5.213, -6.26], [1.52, 1.493, -5.018], [4.557, 1.5, -5.026], [4.557, 4.751, -4.484], [1.519, 4.751, -4.484], [3.038, 3.757, -4.196], [6.076, 3.757, -4.196], [3.038, 1.848, -3.866], [6.076, 1.848, -3.866], [4.557, 6.085, -3.178], [1.519, 6.085, -3.178], [1.519, 2.013, -2.462], [4.557, 2.013, -2.462], [1.519, 0.123, -1.775], [4.557, 0.123, -1.775], [3.038, 4.341, -1.445], [6.076, 4.341, -1.445], [1.519, 3.348, -1.156], [4.557, 3.348, -1.156], [3.038, 0.476, -0.616], [6.076, 0.476, -0.616], [1.519, 2.88, 0.616], [4.557, 2.88, 0.616], [3.038, 0.008, 1.156], [6.076, 0.008, 1.156], [3.038, 5.143, 1.445], [6.076, 5.143, 1.445], [3.038, 3.233, 1.775], [6.076, 3.233, 1.775], [3.038, 1.343, 2.462], [6.076, 1.343, 2.462], [1.519, 3.399, 3.178], [4.557, 3.399, 3.178], [1.519, 1.509, 3.866], [4.557, 1.509, 3.866], [3.038, 5.727, 4.196], [6.076, 5.727, 4.196], [1.519, 4.734, 4.484], [4.557, 4.734, 4.484], [3.035, 1.857, 5.027], [6.078, 1.851, 5.035], [1.519, 4.265, 6.26], [4.55, 4.258, 6.259], [3.032, 1.378, 6.793], [6.072, 1.37, 6.807], [4.548, 0.372, 7.067], [1.517, 0.383, 7.133], [6.07, 4.594, 7.405], [3.034, 4.589, 7.418], [6.074, 2.723, 8.097], [3.029, 2.711, 8.098], [4.541, 4.753, 8.855], [1.508, 4.758, 8.846], [1.481, 2.911, 9.53], [4.544, 2.847, 9.521], [4.59, 0.95, 9.726], [1.486, 0.966, 9.918], [4.582, 6.163, 10.062], [7.564, 6.052, 10.17], [2.992, 3.074, 10.738], [6.046, 3.107, 10.77], [4.659, 6.001, 11.91], [1.535, 5.85, 11.989], [1.467, 1.692, 12.392], [4.446, 3.761, 12.484], [4.654, 0.336, 13.065], [2.704, 5.429, 16.287], [1.246, 2.586, 16.385], [5.754, 4.617, 15.409], [4.293, 1.72, 15.797], [5.94, 1.427, 18.382], [5.915, 4.75, 18.666], [2.937, 2.403, 19.393], [2.844, 5.8, 19.844]]}}], "notes_on_the_results": {"notes": ["in cells 2 and 3 one or more of the contact's atoms have at least four O neighbours, as in their oxide, which the mixed layer's thickness can miss; the barrier is that of this reacted interface", "in cells 1 and 2 the two interfaces together hold much more O than the semiconductor's formula gives, as the search could add and remove atoms; a real contact with less O to draw on could have another barrier", "at electron barriers under 0.31 eV the Fermi level is inside r²SCAN's own conduction band, whose electrons may hold the barrier up", "a negative interface energy may mean that the two crystals gain by reacting, or may come from where a free chemical potential was put in its range. The barrier is that of the arrangements found, and another search could give a different one", "the search could add or remove atoms at the chemical potentials given, as if from a reservoir, and the interface energy includes what that gained; had the two crystals been their only source, with pure elements left over, the same cells would give 0.09 J/m², or less if those elements reacted in turn", "the valence edge is the highest level on the k-mesh, without spin–orbit coupling, so the gap and the hole barrier may be a little over this method's converged values"]}, "run_times": ["structure search with the learned potential PET-MAD, 5 runs (100 to 209 atoms): 395 to 1,320 s each on 16 vCPUs (AMD EPYC, Intel Xeon).", "r²SCAN relaxation, 3 runs (100 to 209 atoms): 111 to 333 s each on 16 vCPUs (Intel Xeon).", "r²SCAN single point (209 atoms): 1,088 s on 16 vCPUs (Intel Xeon).", "r²SCAN single point, 2 runs (100 atoms): 77 to 115 s each on 16 vCPUs (AMD EPYC, Intel Xeon)."]}